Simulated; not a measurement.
{"formula": "Li2MnF5", "space_group": "C2/c", "property": "magnetocrystalline anisotropy and orbital moments", "method": {"name": "r²SCAN with spin–orbit coupling, in the projected form, by second variation, without the spins' canting", "program": "dft", "known_error": "Our tests hardly cover such a crystal, and so don't give its error. r²SCAN has no unique form for spins that can tilt. On 60 random magnets with small cells, in the DFT code but with older PAW data and coarser k-meshes, the spin–orbit part in its multicollinear form, which we trust less, differed from the projected form's by a median of 21%, and had the other sign for 6."}, "notes": ["Spin–orbit coupling is added to the collinear state by second variation. In r²SCAN the spin moments within atomic spheres are Mn ±3.26 μB. This calculation leaves out the U, so its moments and gap differ from the ground state's. Without spin–orbit coupling, and on a rough k-mesh, the gap is about 1.8 eV.", "None of the insulators with first-row d³ or high-spin d⁵ ions that we set against measurement had a measured anisotropy over 0.3 meV per magnetic atom. Where the calculated one was larger, PBE and r²SCAN have differed by as much as a factor of two or three.", "The anisotropy is for 0 K, and includes the dipolar energy. We haven't tested the orbital moments against measurements.", "The remaining notes are on the crystal's structure and ground state.", "In our tests on five chlorides and bromides, the gap in r²SCAN with a U was up to 1.5 eV too narrow. We have tested no fluoride, whose gap may be several eV too narrow.", "r²SCAN+U can choose the wrong magnetic order, or give one to a crystal that really has none."], "caution": "Some of these results are doubtful; see the notes after them.", "values": {"anisotropy_constant_MJ_per_m3": 0.83, "anisotropy_energy_meV_per_magnetic_atom": 0.43, "easy_axis": "[−0.04 0.01 1]", "hard_axis": "[1 −0.01 0.57]", "direction_is_clear_of_the_known_error": null, "orbital_moments_μB": {"spins along [−0.04 0.01 1]": {"Mn": -0.021}, "spins along [0 1 −0.01]": {"Mn": -0.007}}}, "structure": {"cell": {"a": 9.902, "b": 4.968, "c": 7.365, "beta": 112.19}, "sites": [["Li", "8f", 0.1334, 0.4908, 0.238], ["Mn", "4a", 0, 0, 0], ["F", "4e", 0, 0.7842, 0.25], ["F", "8f", 0.0852, 0.3123, 0.4531], ["F", "8f", 0.1804, 0.1485, 0.148]], "relaxed_in": "r²SCAN+U (U = 1.7 eV on Mn)", "starting_structure": "a measured one from the Crystallography Open Database"}, "ground_state": {"method": "r²SCAN+U", "program": "dft", "energy_above_hull_meV_per_atom": 0, "magnetic_order": "antiferromagnetic"}, "notes_on_the_results": {"notes": ["In the calculated order, spins are opposed in all of the Mn–Mn pairs at 3.68 Å and in all at 4.97 Å. The real crystal's pattern can be another.", "These values may be far off, even in sign, since it is an insulator whose Mn has 4 of one spin's d orbitals, and none of the other's, over 80% full.", "The easiest direction comes out as [−0.04 0.01 1]. Spins along [0 1 −0.01] cost 0.43 meV per magnetic atom more, and along [1 −0.01 0.57], the hardest, 0.54. The barrier between the first two is K = 0.83 MJ/m³. The order has less symmetry than the crystal, and this is for the domain whose spins are reversed by the shortest step along [110] and kept by that along [1 −1 0].", "In meV per magnetic atom, the energy along [0 1 −0.01] less that along [−0.04 0.01 1] is made of +0.47 from spin–orbit coupling in second variation and −0.04 from the dipolar fields between the atoms (without a sample's shape). Half the change in each element's spin–orbit energy is Li +0.00, Mn +0.50, F −0.03. That splits what two elements cause together equally between them, and would add up to the first part if second order were exact.", "Orbital moments are means over a site's atoms, projected on orthogonalised (Löwdin) atomic orbitals, in second variation, and positive where parallel to the atom's spin.", "The dipolar part is summed over the spin density of the run without spin–orbit coupling. It leaves out each atom's field on itself, taking an atom to be all the points that lie nearest to it. With touching spheres as the atoms, it would be −0.02 meV per magnetic atom, in place of −0.04.", "In its projected form, r²SCAN sees the spin density only along the direction that is being tested, so a tilt of the spins away from that direction has no exchange field. Symmetry lets the spins cant when they lie along some of these directions. The projected form leaves out the energy of that canting, which can exceed the whole anisotropy, and reverse its sign. Second variation in the multicollinear form, which includes canting but can also give an ion a false anisotropy, above all one of spin ½, would make the whole energy along [0 1 −0.01] less that along [−0.04 0.01 1] +0.42 meV per magnetic atom, in place of +0.43.", "The finest k-mesh has 240 points, with a smearing of 0.05 eV. The directions are compared by their free energies at that smearing. The PAW data and the cutoff, of 627 eV, are the defaults of the DFT code."]}, "run_times": {"this_property": ["r²SCAN single point (32 atoms, 30 k-points, spin-polarised): 16 s on 8 vCPUs (Intel Xeon).", "NumPy and SciPy, dipolar sum over the spin density: 19 s on 8 vCPUs (Intel Xeon).", "r²SCAN single point with force-theorem magnetic anisotropy, continued from the converged state, 3 runs (32 atoms, 30 k-points, spin-polarised): from 61 s to 4.4 min (240-point k-mesh for the non-self-consistent bands) on 8 vCPUs (Intel Xeon), summing to 8.5 min.", "Together these used 72 vCPU-minutes."]}}